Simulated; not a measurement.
{"formula": "Rb2KAlF6", "space_group": "Fm-3m", "property": "elastic stiffness", "method": {"name": "r²SCAN, from the stresses under strains of about 1% with the atoms relaxed, at 0 K", "program": "dft", "known_error": "In our tests of r²SCAN on semiconductors and insulators without moments, the bulk modulus was typically 6% from the measured one (167 crystals), and the shear modulus 4%, mostly too high (57)."}, "notes": ["The constants are the independent ones, in Voigt's notation.", "The first three moduli are a polycrystal's, as Hill's means of Reuss's and Voigt's bounds, and they give the sound speeds and the Debye temperature. The hydrostatic bulk modulus is a single crystal's, in the limit of zero pressure. The minimum conductivity is Cahill's estimate of what vibrations alone would carry in the same solid fully disordered, at high temperature, and isn't the crystal's.", "An elastically stable crystal can still have unstable vibrations.", "The remaining notes are on the crystal's structure and ground state.", "The gap of a halide in r²SCAN is typically 25 to 35% too narrow, by our tests."], "values": {"bulk_modulus_GPa": 45.2, "shear_modulus_GPa": 21.7, "young_modulus_GPa": 56.2, "poisson_ratio": 0.29, "elastically_stable": true, "elastic_constants_GPa": {"C11": 95.5, "C12": 20.0, "C44": 14.8}, "density_g_per_cm3": 3.6, "hydrostatic_bulk_modulus_GPa": 45.2, "bulk_modulus_bounds_GPa": [45.2, 45.2], "shear_modulus_bounds_GPa": [19.5, 24.0], "universal_anisotropy_index": 1.1, "bulk_over_shear_modulus": 2.08, "young_moduli_along_x_y_z_GPa": [88.6, 88.6, 88.6], "linear_compressibilities_along_x_y_z_per_TPa": [7.38, 7.38, 7.38], "longitudinal_sound_speed_km_per_s": 4.54, "transverse_sound_speed_km_per_s": 2.46, "mean_sound_speed_km_per_s": 2.74, "debye_temperature_K": 323, "minimum_lattice_thermal_conductivity_W_per_m_K": 0.82}, "measured": ["Measured: density 3.554 g/cm³ (elpasolite, single crystal, 293 K, X-ray density, single-crystal X-ray diffraction)."], "structure": {"cell": {"a": 8.654}, "sites": [["Rb", "8c", 0.25, 0.25, 0.25], ["K", "4a", 0, 0, 0], ["Al", "4b", 0.5, 0.5, 0.5], ["F", "24e", 0.2902, 0, 0]], "relaxed_in": "r²SCAN", "starting_structure": "a calculated one from the Materials Project"}, "ground_state": {"method": "r²SCAN", "program": "dft", "energy_above_hull_meV_per_atom": 0, "magnetic_order": "none"}, "run_times": {"this_property": ["r²SCAN relaxation in a fixed cell for the elastic constants, 2 runs (10 atoms, 5×5×5 k-mesh): 6 s (3 steps) and 13 s (4 steps) on 4 vCPUs (AMD EPYC 9R45)."]}}